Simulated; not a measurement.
{"formula": "Ba4SnAs4", "space_group": "P4_2/nmc", "property": "band gap under pressure", "method": {"name": "r²SCAN+rVV10, from cells of slightly less and more volume with the shape and atoms relaxed, at 0 K", "program": "dft", "known_error": "In our tests of r²SCAN on nine mostly stiff crystals without moments, the gap's dE/d ln V was on average 1.0 eV from the measured one and its dE/dP 7 meV per GPa, though a soft crystal's error per GPa can be many times that."}, "notes": ["The slopes leave out spin–orbit coupling, which can change them."], "caution": "Some of these results are doubtful; see the notes after them.", "structure": {"origin_choice": 2, "cell": {"a": 9.484, "c": 7.001}, "sites": [["Ba", "8g", 0.25, 0.0196, 0.571], ["Sn", "2a", 0.75, 0.25, 0.75], ["As", "8g", 0.25, 0.5197, 0.041]], "relaxed_in": "r²SCAN+rVV10", "starting_structure": "a calculated one from the Alexandria database"}, "values": {"gap_slope_with_pressure_meV_per_GPa": -23.3, "gap_slope_with_log_volume_eV": 0.93, "least_direct_gap_slope_with_log_volume_eV": 0.93, "hydrostatic_bulk_modulus_GPa": 39.6}, "ground_state": {"method": "r²SCAN+rVV10", "program": "dft", "energy_above_hull_meV_per_atom": 24, "band_gap_eV": 0.49, "band_gap_with_spin_orbit_eV": 0.45, "magnetic_order": "none"}, "notes_on_the_results": {"notes": ["With 2% less and more volume (steps of 0.02 in ln V), and the shape and atoms relaxed, the pressure changes by +0.83 and −0.75 GPa, which is a bulk modulus of 39.6 GPa. Each 1% of volume changes a by 0.31% and c by 0.39%.", "The r²SCAN+rVV10 gap changes by −18 meV when squeezed and by +19 meV when stretched, so dE/d ln V is 0.93 eV and dE/dP is −23.3 meV per GPa.", "The gap stays direct, so the least direct gap has nearly the same slope.", "A slope of under 1 eV in the volume is within the method's error, so even its sign is unsure.", "The remaining notes are on the crystal's structure and ground state.", "The crystal lies 24 meV per atom above another structure of this formula, one built by analogy with a form of Ba₄GeAs₄, in space group P-43n.", "In r²SCAN+rVV10, a gap as narrow as this crystal's is often half the real one, or less."]}, "run_times": {"this_property": ["r²SCAN+rVV10 relaxation in a fixed cell, 5 runs (18 atoms, 72 k-points): from 9 s (2 steps) to 23 s (4 steps) on 16 vCPUs (AMD EPYC), summing to 77 s.", "r²SCAN+rVV10 single point with band energies, 3 runs (18 atoms, 54 k-points): from 15 s to 20 s (both of those: bands at 30 k-points) on 16 vCPUs (AMD EPYC), summing to 51 s.", "Together these used 34 vCPU-minutes."]}}